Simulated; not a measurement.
{"formula": "Fr2NaPuI6", "space_group": "Fm-3m", "property": "relaxed structure and formation energy", "method": {"name": "r²SCAN+U (U = 1 eV on Pu)", "program": "dft", "known_error": "On 18 oxides and halides of Np and Pu in our tests, each left out of the fit of its elements' energies, it missed measured formation enthalpies by 0.04 eV per atom on average, but, partly against estimated enthalpies, it put some halides 0.05 to 0.27 too low."}, "notes": ["DFT took every step of the relaxation. No distortion of lower symmetry was looked for, except any that an order of spins or orbitals brings, so the crystal may be unstable against one.", "The values with spin–orbit coupling rest on a further run, with no atom moved and the spins started along c. All the others leave it out.", "The hull is built from a list of measured and predicted phases of these elements, in the same method. Most of those were relaxed by a learned potential and then loosely by DFT, which in a few left the potential's cell as it was.", "The energies of the metals with a U, and of O₂, F₂ and Cl₂, each have a shift that is fitted to measured formation enthalpies.", "The density takes Pu's mass number as 244.", "Our list of phases has no other structure of this formula, so none was compared.", "Nearly all the compounds of Fr from which the hull is built are copies of like elements' compounds, so a missing competing phase is likelier than usual.", "The moments on plutonium are the spins alone, without the orbital moment, which opposes the spin and is usually as large or larger. The real moments on plutonium, and their order, may be quite different, or they may vanish. With five 5f electrons plutonium's real moment is about 1 μB at most, and with six it is zero, so a larger spin here doesn't mean a larger real moment.", "Francium and plutonium have no stable isotopes, so this crystal is radioactive.", "The formation energy isn't corrected for spin–orbit coupling.", "In our tests on NpO₂ and PuO₂, the gap in r²SCAN+U was 0.9 to 1.4 eV too narrow (against the measured gaps in McCleskey et al., J. Appl. Phys. 113, 013515, 2013).", "With spin–orbit coupling a gap in r²SCAN+U is usually too narrow, so it needn't be nearer the real one than the gap without.", "r²SCAN+U can choose the wrong magnetic order, or give one to a crystal that really has none."], "caution": "Some of these results are doubtful; see the notes after them.", "values": {"formation_energy_eV_per_atom": -1.617, "energy_above_hull_meV_per_atom": 0, "band_gap_eV": 1.79, "gap_is_direct": false, "least_direct_gap_eV": 1.9, "density_g_per_cm3": 5.1, "volume_Å3_per_atom": 48.01, "magnetic_order": "ferromagnetic", "kind_of_order_is_decided_in_this_method": false, "net_moment_μB_per_formula_unit": 5.0, "band_gap_with_spin_orbit_eV": 1.62, "dimensions_of_bonding": 3, "is_polar": false, "nearest_neighbours_Å": {"Pu–I": 3.09, "Na–I": 3.13, "Fr–I": 4.39}, "neighbours": {"Fr": "12 I at 4.39 Å [FrI₁₂ cuboctahedron]", "Na": "6 I at 3.13 Å [NaI₆ octahedron]", "Pu": "6 I at 3.09 Å [PuI₆ octahedron]", "I": "1 Pu at 3.09 Å, 1 Na at 3.13 Å and 4 Fr at 4.39 Å"}, "lowest_mixture_of_other_formulas": [{"formula": "Fr2PuI5", "space_group": "Pnma", "share_of_atoms": 0.8, "formation_energy_eV_per_atom": -1.635, "structure_is_by_analogy": true}, {"formula": "NaI", "space_group": "Fm-3m", "share_of_atoms": 0.2, "formation_energy_eV_per_atom": -1.484, "structure_is_from": "the Materials Project"}], "energy_above_that_mixture_meV_per_atom": -12}, "structure": {"cell": {"a": 12.43}, "sites": [["Fr", "8c", 0.25, 0.25, 0.25], ["Na", "4a", 0, 0, 0], ["Pu", "4b", 0.5, 0.5, 0.5], ["I", "24e", 0.2516, 0, 0]], "relaxed_in": "r²SCAN+U (U = 1 eV on Pu)", "before_relaxation": {"source": "a guess, made by putting other elements into another crystal's structure, with its cell estimated from like compounds, by learned potentials and a fit to DFT's volumes", "space_group": "Fm-3m", "cell": {"a": 12.42}, "sites": [["Fr", "8c", 0.25, 0.25, 0.25], ["Na", "4a", 0, 0, 0], ["Pu", "4b", 0.5, 0.5, 0.5], ["I", "24e", 0.2499, 0, 0]]}}, "notes_on_the_results": {"notes": ["Through its 6 I, Na shares corners with 6 Pu. Through its 6 I, Pu shares corners with 6 Na. That count leaves out Fr.", "The formation energy is relative to bcc Fr (a calculated form, as the solid has never been made), bcc Na, Pu's fitted energy and solid I₂.", "The relaxed crystal is itself among the listed phases, one built by analogy with a form of Cs₂NaCeI₆.", "The magnetic order is undecided, since the lowest states are too close to rank with confidence. The spins lie 8.8 Å or more apart and hardly couple, so they would be paramagnetic at all but the lowest temperatures.", "The gap depends on the order: in r²SCAN+U and on the same k-points, another state, with opposed spins and no net moment, has a gap that is 0.11 eV wider.", "Occupations of the f shells' natural orbitals, out of 1 for each spin, with U = 1 eV on Pu: Pu, majority 1.00 × 4, 0.99, 0.08 × 2 and minority 0.04 × 2, 0.03, 0.01 × 3, 0.00. These 5f orbitals are found without spin–orbit coupling, which would mix them, so the real states are combinations of them.", "The electrons with a U may settle in several states, and this is the lowest that a search found in this cell. The orbitals with a U have less symmetry than the starting structure, and the atoms were free to follow.", "The band gap is indirect, from Γ to X. Both edges of the gap belong to the majority spin. The least direct gap within one spin lies at a point near k = (0.58, 0.58, 0.05). Here k is in the reciprocal axes of the conventional cell."]}, "run_times": {"relaxation_and_ground_state": ["r²SCAN+U single point, 10 runs (spin-polarised): from 35 s (10 atoms, 16 k-points, light settings) to 1.7 min (20 atoms, 16 k-points, light settings) on 4 vCPUs (Intel Xeon), summing to 10 min.", "r²SCAN+U single point (20 atoms, 16 k-points, spin-polarised, light settings): 39 s on 16 vCPUs (Intel Xeon).", "r²SCAN+U search for the lowest filling of the orbitals, 2 runs (10 atoms, 2×2×2 k-mesh, spin-polarised, light settings): 27 s to 3.7 min each on 4 vCPUs (Intel Xeon).", "r²SCAN+U relaxation, 2 runs (10 atoms, 3×3×3 k-mesh, spin-polarised): 2.5 min (2 steps) and 3.0 min (6 steps) on 4 vCPUs (Intel Xeon).", "r²SCAN+U relaxation, 3 runs (spin-polarised, 2 steps): from 41 s (10 atoms, 75 k-points) to 5.1 min (20 atoms, 54 k-points) on 16 vCPUs (Intel Xeon), summing to 7.1 min.", "r²SCAN+U single point with band energies, 2 runs (10 atoms, 108 k-points, spin-polarised): 31 s (bands at 25 k-points) and 42 s (bands at 37 k-points) on 16 vCPUs.", "r²SCAN+U single point with band energies (10 atoms, 16 k-points, bands at 13 k-points, spin-polarised): 69 s on 4 vCPUs (Intel Xeon).", "r²SCAN+U+SOC single point with band energies, 2 runs (10 atoms, 16 k-points): 2.3 min (bands at 13 k-points) and 12 min (with a search for the band edges over many further k-points) on 16 vCPUs.", "Together these used 7.6 vCPU-hours."]}}